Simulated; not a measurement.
{"step": "Al(CH3CH(CH2)CH3)3Cl* → Al(CH3CH(CH2)CH3)3* + Cl*", "abbreviations": {"CH3CH(CH2)CH3": "isobutyl, C4H9"}, "face": "CoAl(110)", "about": "Part of a network of reactions for the thermal atomic layer deposition of CoAl on itself. The slab was cut from the crystal at rev-vdW-DF2's lattice (a = 2.839 Å), and is 6.2 Å thick, with its lowest 50% of atoms held and Al and Co outermost. It's the face that NiAl and RhAl have lowest in rev-vdW-DF2, and its surface energy is 5% above that of CoAl's own lowest, (210), at the middle of the film's range of chemical potentials. In rev-vdW-DF2's tests of this slab with Cl, CO and an adatom, a finer k-mesh than the energies' moved an energy of adsorption by up to 0.02 eV (0.8%), a wider cell (where the site was the same) by 0.006 eV (0.3%), and more held layers by 0.04 eV (1.9%), where the percentages are of those energies' mean size. The clean slab has no moment in rev-vdW-DF2, but r²SCAN+rVV10 has a magnetic state that is 41 meV an atom lower, which isn't used.", "method": "Plane-wave PAW DFT in our DFT code. rev-vdW-DF2 made the structures and vibrations, from starts that learned potentials proposed, and r²SCAN+rVV10, optB88-vdW and RPBE are single points on those structures. optB88-vdW is close kin to rev-vdW-DF2, so their agreement shows little, and RPBE has no dispersion, so it binds large fragments too weakly. A star marks what is adsorbed. Each fragment is alone in its cell on a clean face, where a film that grows is crowded and rough. Energies are electronic, with no zero-point energy unless they say so. The slab is Al56Co56, with its lowest 56 atoms held, in a cell of 1.60 nm² by 27.5 Å, with a dipole correction. Its k-mesh is 2×2 shifted for structures and 2×2 shifted for energies, which are extrapolated from a Gaussian smearing of 0.2 eV. Each energy had a search for lower electronic states. rev-vdW-DF2's also tested for a magnet, and the other methods have spin only where it found one. Wavenumbers are with the slab held still, so by the reduced mass the stretch of a bond to one of its atoms is too low, by up to about half where that atom is much the lighter. Reactants and products are each at their lowest found, and apart, from runs that aren't among those timed here. For a metal complex that any cycle doses, a whole silane, H2, O2, O3 and N2O, that is only among the forms in which it lands from the gas. Atoms count as bonded within 1.22 times the sum of their covalent radii plus 0.1 Å, and hollows of different stacking aren't told apart.", "search": "The learned potential PET-MAD began 18 scans and 40 guesses with the bonds half made, and refined the lowest, which it also tried at 24 other places. Another learned potential climbed from 32 copies of the lowest tops. DFT tried 2 of the lowest paths, and a lower one may exist. Moves between sites and conformers are taken to be faster than the step. One calculator jumped between all these structures, which is the likely cause of any warning on its trajectory's energy.", "known_errors": ["Against 15 barriers of small molecules on Ru, Rh, Ir and NiAl, derived from measurements (three are those of functionals that match molecular beams, one of them RPBE), the mean absolute error was 0.41 eV (46% of the mean size) in rev-vdW-DF2, 0.50 (55%) in r²SCAN+rVV10, 0.35 (39%) in optB88-vdW and 0.16 (18%) in RPBE. On average rev-vdW-DF2 put the 7 from the gas 0.56 eV (77%) too low, the 5 splittings on the surface 0.29 eV (31%) too low and the 3 recombinations 0.28 eV (22%) too high. In rev-vdW-DF2, 29 differences between them of over 0.2 eV (0.87 on average) were 58% off, and 86% had the right sign. So rev-vdW-DF2 missed our pass mark (0.2 eV and 25%, with differences under 50% off and 85% right in sign). RPBE met it. Trends between faces are barely tested. No measured case had a halogen, a precursor or a large ligand, or was on Mo or a silicide.", "In all 26 whole reactions that were checked against tabulated enthalpies (of metal halides, carbonyls and RuO₄), all four methods put the way from the gaseous precursor to the film too far uphill, by a mean 1.6 to 1.9 eV a molecule (47% to 57% of the mean size). Their spread doesn't show this error, and how it's shared among the steps is unknown.", "A random 162 steps were searched again on PET-MAD alone, about three times as hard and from another seed. In rev-vdW-DF2 its top was over 0.1 eV lower (about 14% of a typical barrier) in 24, and that much higher in 11. Only 10 of the lower ones were converged saddles that lead to the products, and those were at most 0.5 eV lower.", "As a test of the program alone, VASP made r²SCAN+rVV10 single points on the same structures for 1099 steps of smaller fragments without spin. Its barriers differed from our DFT code's by a mean 0.004 eV (0.6% of their mean size), and by at most 0.03."], "outcome": "The top is a saddle that was converged on DFT's forces, with a negative curvature along its mode. DFT relaxations from its two sides gave the structures before and after it. Those could stop at 0.05 eV/Å, so either may be a shelf and no true minimum.", "top_above_the_reactants_eV": {"rev-vdW-DF2": 0.23, "r²SCAN+rVV10": 0.24, "optB88-vdW": 0.28, "RPBE": 0.01, "range": "0.27 eV, 142% of their mean size (0.05 eV without RPBE)"}, "reaction_energy_eV": {"rev-vdW-DF2": -0.56, "r²SCAN+rVV10": -0.71, "optB88-vdW": -0.35, "RPBE": -0.32, "range": "0.39 eV, 80% of their mean size (0.36 eV without RPBE)", "signs": "agree"}, "rates": {"about": "By transition-state theory, at kT/h over the highest in free energy of the top and the two sides, with no tunnelling, diffusion or count of equivalent paths. Where two fragments meet, a constant is per site, and is to be multiplied by both coverages. The adsorbate's atoms vibrate harmonically on a rigid slab, with imaginary modes and those under 50 cm⁻¹ raised to that, which understates the entropy of what is loosely bound.", "°C": [200, 300, 400], "forward": {"rev-vdW-DF2_zero_point_change_to_the_top_eV": 0.01, "rev-vdW-DF2_prefactor_over_the_top_at_300_°C_per_s": "5.9e+12", "log10_rate_constant_per_s": {"rev-vdW-DF2": [10.2, 10.7, 11.0], "r²SCAN+rVV10": [10.0, 10.5, 10.9], "optB88-vdW": [9.7, 10.2, 10.6], "RPBE": [12.5, 12.5, 12.6], "range": [2.8, 2.3, 2.0], "range_without_RPBE": [0.5, 0.5, 0.4]}}, "backward": {"rev-vdW-DF2_zero_point_change_to_the_top_eV": 0.05, "rev-vdW-DF2_prefactor_over_the_top_at_300_°C_per_s": "2.4e+13", "log10_rate_constant_per_s": {"rev-vdW-DF2": [4.5, 6.0, 7.1], "r²SCAN+rVV10": [2.7, 4.6, 5.9], "optB88-vdW": [6.1, 7.4, 8.3], "RPBE": [9.2, 10.0, 10.5], "range": [6.5, 5.4, 4.6], "range_without_RPBE": [3.4, 2.8, 2.4]}}}, "in_rev-vdW-DF2": {"apart": {"Al(CH3CH(CH2)CH3)3Cl*": "H to 1 Co; Cl to 1 Co", "Al(CH3CH(CH2)CH3)3*": "Al to 1 Al and 2 Co; C to 1 Co; H to 1 Co", "Cl*": "Cl to 1 Al and 2 Co"}, "along_the_path": {"before": {"eV_against_the_top_on_the_structures_mesh": -0.21, "parting_Al1–Cl41_Å": 2.35, "bonded": "H to 1 Co; Cl to 1 Co"}, "top": {"eV_against_the_top_on_the_structures_mesh": 0.0, "parting_Al1–Cl41_Å": 2.85, "bonded": "H to 1 Co; Cl to 1 Al and 2 Co"}, "after": {"eV_against_the_top_on_the_structures_mesh": -0.01, "parting_Al1–Cl41_Å": 3.26, "bonded": "H to 1 Co; Cl to 1 Al and 2 Co"}}, "at_the_top": {"bonds_to_the_slab_Å": {"H16–Co(s)": [1.81], "Cl41–Co(s)": [2.31, 2.46], "Cl41–Al(s)": [2.61]}, "own_bonds_Å": {"Al1–C2": 1.99, "C2–C5": 1.54, "C5–C7": 1.53, "C5–C11": 1.53, "Al1–C15": 2.03, "C15–H16": 1.15, "C15–C18": 1.54, "C18–C20": 1.53, "C18–C24": 1.53, "Al1–C28": 2.0, "C28–C31": 1.53, "C31–C33": 1.53, "C31–C37": 1.53}, "bader_charge_e": -0.69, "bader_charges_e": {"Al1": 2.21, "C2": -0.67, "C5": 0.09, "C7": 0.02, "C11": 0.03, "C15": -0.63, "C18": 0.08, "C20": 0.02, "C24": 0.02, "C28": -0.68, "C31": 0.07, "C33": 0.01, "C37": 0.02, "Cl41": -0.69}, "work_function_eV": {"clean": 5.01, "with_it": 4.66}, "d_band_centre_of_the_bonded_atoms_when_clean_eV": -0.72, "largest_move_of_a_slab_atom_Å": 0.16, "wavenumbers_cm-1": "34i 10 32 40 46 57 61 70 73 79 87 91 103 117 124 136 155 170 182 214 230 237 242 248 261 268 279 289 342 367 375 384 402 410 414 454 534 582 602 621 668 761 803 804 811 841 884 895 896 928 930 937 940 942 946 983 985 993 1052 1057 1106 1138 1146 1150 1158 1160 1168 1183 1192 1233 1249 1278 1302 1305 1308 1320 1341 1343 1348 1357 1362 1368 1373 1384 1421 1423 1427 1429 1435 1436 1440 1444 1445 1447 1451 1453 2368 2433 2816 2822 2850 2887 2905 2908 2914 2916 2922 2924 2926 2928 2931 2971 2976 2980 2983 2985 2986 2988 2993 2995 2996 3001 3003", "structure_Å": "Al1 0.00 0.00 3.38; C2 -1.22 0.14 4.94; H3 -1.32 -0.88 5.36; H4 -0.61 0.69 5.69; C5 -2.61 0.79 4.88; H6 -3.26 0.15 4.26; C7 -2.58 2.18 4.24; H8 -3.59 2.63 4.23; H9 -2.23 2.15 3.20; H10 -1.92 2.86 4.80; C11 -3.25 0.86 6.28; H12 -3.30 -0.13 6.74; H13 -4.27 1.27 6.23; H14 -2.65 1.51 6.94; C15 0.78 1.69 2.59; H16 1.30 1.24 1.67; H17 -0.05 2.35 2.29; C18 1.83 2.52 3.35; H19 2.28 3.24 2.63; C20 1.18 3.34 4.46; H21 1.93 3.97 4.97; H22 0.39 4.00 4.07; H23 0.72 2.69 5.22; C24 2.97 1.65 3.89; H25 3.76 2.28 4.33; H26 3.43 1.05 3.09; H27 2.61 0.96 4.67; C28 1.28 -1.53 3.33; H29 2.19 -1.23 2.77; H30 1.60 -1.49 4.40; C31 0.99 -3.00 3.01; H32 0.96 -3.09 1.88; C33 -0.37 -3.48 3.52; H34 -0.56 -4.53 3.23; H35 -0.41 -3.42 4.62; H36 -1.20 -2.87 3.12; C37 2.10 -3.93 3.49; H38 2.17 -3.91 4.59; H39 3.08 -3.61 3.10; H40 1.93 -4.97 3.18; Cl41 -2.30 -0.56 1.80; Co(s) 1.21 1.58 -0.10; Al(s) -3.47 0.85 -0.06; Co(s) -1.13 -0.13 -0.15; Co(s) -3.34 -1.67 -0.13"}}, "notes": ["Whatever has over nine atoms other than H is in a wider cell than the rest. Each energy is taken against its own cell's clean slab."], "doubts": ["Some of these results are doubtful; see the notes after them."], "notes_on_the_results": {"doubts": ["The top had the program's warning on its electronic state: unconfirmed nonmagnetic state."]}, "run_times": ["a search for a fragment's poses with the learned potential PET-MAD (153 atoms): 2,354 s on 16 vCPUs (Intel Xeon).", "a search for a step's saddles with the learned potential PET-MAD (153 atoms): 1,826 s on 16 vCPUs (AMD EPYC).", "rev-vdW-DF2 search for a saddle and its ends in our DFT code, with the learned potential PET-MAD choosing the steps, 2 runs (153 atoms): 339 to 3,532 s each on 16 vCPUs (AMD EPYC).", "rev-vdW-DF2 relaxation of a slab in our DFT code (112 atoms): 90 s on 16 vCPUs (AMD EPYC).", "rev-vdW-DF2 single point on a slab in our DFT code, with a search for lower electronic states, 3 runs (112 to 153 atoms): 52 to 4,884 s each on 16 vCPUs (AMD EPYC, Intel Xeon).", "r²SCAN+rVV10 single point on a slab in our DFT code, with a search for lower electronic states, 2 runs (112 to 153 atoms): 224 to 635 s each on 16 vCPUs (AMD EPYC, Intel Xeon).", "optB88-vdW single point on a slab in our DFT code, with a search for lower electronic states, 2 runs (112 to 153 atoms): 51 to 82 s each on 16 vCPUs (AMD EPYC).", "RPBE single point on a slab in our DFT code, with a search for lower electronic states, 2 runs (112 to 153 atoms): 48 to 63 s each on 16 vCPUs (AMD EPYC).", "searches for saddles and their ends with a learned potential, and not DFT (153 atoms): 25 s on one shared H100.", "rev-vdW-DF2 force constants of an adsorbate by finite differences in our DFT code, 7 runs (153 atoms): 888 to 1,667 s each on 16 vCPUs (AMD EPYC, Intel Xeon)."]}